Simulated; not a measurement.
{"property": "adsorption energy", "adsorbate": "OH", "adsorbate_name": "hydroxyl radical", "adsorbate_formula": "HO", "surface": "dried amorphous SiO₂, with strained, exposed Si and 1.4 free OH per nm²", "series": ["Adsorption of OHx on dried amorphous SiO₂, with strained, exposed Si and 1.4 free OH per nm², changing the number of H", "Adsorption of the radicals CH3, NH2, OH and F on dried amorphous SiO₂, with strained, exposed Si and 1.4 free OH per nm², changing the element", "Adsorption of OH on amorphous SiO₂, changing how the surface is ended"], "definition": "The energy of the slab with one adsorbate, less those of the relaxed clean slab and the free adsorbate, so that a negative one means binding. It has no zero-point, thermal or spin–orbit term.", "method": "Plane-wave PAW DFT, with a dipole correction and Gaussian smearing of 0.01 eV, extrapolated to none. r²SCAN+rVV10 relaxed the slabs at a cutoff of 570 eV with the Γ point. rev-vdW-DF2, RPBE-D3, HSE06-D3 and ωB97M-V are self-consistent single points on those structures, at 510 eV (570 for ωB97M-V). D3 is the dftd3 library's, with zero damping for RPBE and Becke–Johnson damping for HSE06. The free adsorbate is in a box, at Γ. The DFT code's cutoffs are the middle of a smooth edge, and its single points have its search for lower electronic states. Its runs with the adsorbate are spin-polarised, with the total moment held.", "slab": "The slab was cut from a glass that the learned potential PET-MAD-S 1.6 quenched from the melt, and that r²SCAN+rVV10 relaxed to zero stress. Its lower part is held, and the cut bonds there are capped with H or OH. That potential chose which silanols to condense, and annealed the top, and r²SCAN+rVV10 then chose among several forms. Its cell has 58 O, 29 Si and 8 H, and one adsorbate on one side, which is 0.69 per nm².", "search": "The learned potential PET-MAD with D3 proposed poses from 80 starts and 24 further moves. DFT took a few steps in 10 trials, and went on to relax 3. The search was for the whole molecule, and didn't look for its reactions, whose products may lie much lower. Starts were put in contact, so a barrier may lie between the gas and a structure here.", "known_errors": "Against 14 measured energies of small molecules on hydroxylated silica, r²SCAN+rVV10 failed our check. It missed them by 0.51 eV on average (95% of their mean), mostly binding too strongly, and changes between like cases by 0.30 eV (326%). The other methods' errors in the energies were 83% in rev-vdW-DF2, 78% in RPBE-D3, 101% in HSE06-D3 and 93% in ωB97M-V. All but one of those cases set a powder against the best site of a small patch of glass, which has deep hollows and strained Si. They leave out additions across a Si–O bond, by a rule made after the first results. On quartz, the one crystal, r²SCAN+rVV10's error was 5%. None of those adsorbates was a radical or a reactive fragment. In 76 adsorptions of molecules on silicon and, less often, its oxide and nitride, mostly weak ones, the mean differences from our values corrected to CCSD(T) were 8% (0.05 eV) for r²SCAN+rVV10, 10% for rev-vdW-DF2, 12% for ωB97M-V, 15% for RPBE-D3 and 17% for HSE06-D3. In 70 random cases, two searches that were at least as thorough as this one differed by over 0.05 eV in five (by up to 1.2 eV, or about 50%), and in a sixth only one of them found a minimum with the molecule whole. So a lower structure is missed in a few per cent or more. In 25 cases, 1.3 to 2 times the area moved the energy by 0.02 eV on average (1%), and 0.19 at most. In 27 cases on nine crystalline faces, a slab half as thick again moved it by 0.01 eV on average (1%) and 0.08 at most, but on rutile TiO₂(110) the thickness moved it by up to 0.3 eV (12%). ", "notes": ["This is one patch of 1.5 nm² of one glass, whose sites differ from each other and from other patches'. It has strained small rings, and hollows about 5 Å deep. Its two silanols are a vicinal pair, with no hydrogen bond. One top Si is strongly flattened, and may be unusually reactive.", "The energies here count from a higher, metastable form."], "in_r²SCAN+rVV10": {"geometry": {"about": "A bond here is a distance within 0.4 Å of the sum of two covalent radii, or 0.3 Å with H.", "binding": "Its O is bonded to 1 Si of the surface.", "bonds_to_the_surface": {"adsorbate O to surface Si (which had bonds to 4 O)": {"ang": [1.63], "bond_index_ICOBI": [0.79]}}, "height_of_its_lowest_O_over_the_outermost_O_ang": 0.32, "its_most_changed_bonds_free_and_adsorbed_ang": {"O–H": [[0.973, 0.958]]}, "largest_move_in_the_slab_but_for_H_ang": {"O": 0.52}, "shortest_distance_to_its_periodic_images_ang": 11.29}, "parts_of_the_energy_eV": {"straining_the_slab": 2.93, "straining_the_adsorbate": 0.01, "joining_the_two_in_those_shapes": -4.89}, "rVV10's_term_within_the_whole_eV": -0.08, "bader_charges_e": {"net_on_the_adsorbate's_atoms": -0.82, "at_its_closest_bonds_before_and_after": {"adsorbate O": [-0.56, -1.41], "surface Si (which had bonds to 4 O)": [3.31, 3.35]}}, "dipole_of_the_free_adsorbate_debye": 1.64, "shift_of_the_vacuum_level_on_adsorption_eV": 0.1, "moments_muB": {"free_adsorbate": 1.0, "clean_slab": 0.0, "slab_with_the_adsorbate": 1.0, "of_which_on_the_adsorbate_by_hirshfeld": 0.0, "largest_on_an_atom_of_the_slab": {"O": 0.45}}, "vibrations": {"about": "Harmonic and unscaled. The slab is fixed but for atoms bonded to the adsorbate (unless 6.5 or more times as heavy as their partner), so some modes are partly the slab's. The zero-point change is with all of it fixed. The adsorbed list has only modes with over 12% of their kinetic energy on the adsorbate. Modes against the surface are rough, and those under 100 cm⁻¹ aren't listed.", "free_per_cm": [3716], "adsorbed_per_cm": [3878, 939, 899, 386, 343, 272, 188], "change_of_zero_point_energy_on_adsorption_eV": 0.17}, "other_relaxed_structures": [{"binding": "Its O is bonded to 1 Si of the surface.", "closest_bonds": ["adsorbate O to surface Si (which had bonds to 4 O), 1.63 Å"], "energy_from_the_same_zero_eV": -1.92}], "structure": {"about": "In Å, from the slab's nearest atom, with z along the outward normal.", "cell_ang": [[12.048, 0.0, 0.0], [-0.184, 12.041, 0.0], [0.0, 0.0, 27.0]], "adsorbate": ["O 0.60 0.01 1.52", "H 1.15 -0.74 1.73"], "nearest_atoms_of_the_slab": ["Si 0.00 0.00 0.00", "O -0.71 1.61 0.20", "O 0.96 -1.24 -0.68", "O -1.56 -0.72 -0.02", "O 0.88 1.16 -1.07", "Si 2.13 -1.69 -1.70", "Si -2.09 2.47 -0.02", "O 3.12 -2.86 -1.16", "Si -3.13 -0.30 -0.22", "O -3.19 1.28 0.35"]}}, "orbital_levels_from_the_vacuum_eV": {"about": "A thin slab's edges differ from a thick crystal's, and may be those of either face. An empty level within 1.2 eV of the vacuum is left out.", "r²SCAN+rVV10": {"clean_slab_over_the_whole_zone": {"highest_filled": -8.0, "lowest_empty": -2.19}, "free_adsorbate": {"highest_filled": -7.69, "lowest_empty": -5.34}, "with_the_adsorbate_on_the_mesh": {"highest_filled": -8.1, "lowest_empty": -6.93, "shares_of_those_on_the_adsorbate": [0.46, 0.0]}}, "HSE06": {"clean_slab_over_the_whole_zone": {"highest_filled": -8.93, "lowest_empty": -2.01}, "free_adsorbate": {"highest_filled": -8.82, "lowest_empty": -4.72}, "with_the_adsorbate_on_the_mesh": {"highest_filled": -9.02, "lowest_empty": -6.52, "shares_of_those_on_the_adsorbate": [0.4, 0.0]}}}, "runs_below": "They are those on the slab with its adsorbate, and any that ran out of memory. The references' had like inputs, and are left out with their warnings. The first steps were stopped after six on purpose, which the DFT code can call a failure.", "run_times": ["search for poses with the learned potential PET-MAD-S 1.6.0 and D3 (97 atoms): 957 s on 16 vCPUs (AMD EPYC).", "r²SCAN+rVV10 first steps from several poses in the DFT code, 3 runs (97 atoms): 315 to 524 s each on 8 vCPUs (AMD EPYC).", "r²SCAN+rVV10 relaxation, 3 runs (97 atoms): 65 to 156 s each on 8 vCPUs (AMD EPYC).", "r²SCAN+rVV10 forces at displaced structures, for vibrations, in the DFT code (97 atoms): 848 s on 8 vCPUs (AMD EPYC).", "r²SCAN+rVV10 single point, 2 runs (97 atoms): 145 to 304 s each on 8 vCPUs (AMD EPYC).", "rev-vdW-DF2 and RPBE single points (97 atoms): 191 s on 8 vCPUs (AMD EPYC).", "HSE06 single point (97 atoms): 23 s on one H200.", "ωB97M-V single point (97 atoms): 38 s on one H200."]}